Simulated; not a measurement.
{"formula": "CdFeTi(PO4)3", "space_group": "R3c", "property": "orbital make-up of the electronic states", "method": {"name": "r²SCAN+U (U = 2.5 eV on Fe and 1.4 eV on Ti), with Löwdin's projections of the states", "program": "our DFT code", "known_error": "In our tests on eleven compounds of Cr to Ni, VASP's U, which acts on other orbitals than our DFT code's, gave the d states 1 to 9 points more of the valence edge, in one made the lowest empty state another band's, and moved the d states' centre up by up to 0.4 eV and the anion's p down by up to 0.6 in the five where those were compared, while another choice of orbitals often changes a share by 10 to 60% of itself."}, "notes": ["Our DFT code projects the states on free atoms' orbitals, made orthogonal by Löwdin's method, and our own script averages over energy, so counts and shares are approximate.", "A shell's centre is the mean energy of the middle 80% of its filled states, over all its element's atoms, and its marks are the means around their 10% and 90% points. Its count includes its share of the bonds, so a formally empty shell has one too.", "What a shell has below the lowest energy that is counted, as in the 2s bands of N, O and F, is left out, so its count can be short.", "In our tests against measurement (in arXiv:1505.05245 and arXiv:2007.11150), r²SCAN put the d states of Zn and Cd 1.6 to 3.2 eV too high.", "Energies are from the valence-band top, and states are counted down to −12 eV, or −17 for Cd 4d. A shell may have gaps between its marks, so its centre is a mean and needn't be a level. Weight in a distant band can pull a mark far out, and the centre too.", "The U lowers the filled states of the shell that it acts on and raises the empty ones, so these figures depend on its size.", "The shares of the highest filled and the lowest empty state are means over any states that are degenerate with them. Those within 0.3 eV can differ, since a flatter band nearby can outweigh that state.", "The rest of the states lies in shells that aren't named, such as most elements' outer s, or in no orbital, as between the atoms. Most metals' empty p shells aren't projected on, so their neighbours' counts and shares take in part of that weight.", "The remaining notes are on the crystal's structure and ground state.", "In our tests on oxides, the gap in r²SCAN with a U missed measured ones by 0.5 eV on average, and was about as often too wide as too narrow.", "r²SCAN+U can choose the wrong magnetic order, or give one to a crystal that really has none."], "structure": {"cell": {"a": 8.582, "c": 21.446}, "sites": [["Cd", "6a", 0, 0, 0.001], ["Fe", "6a", 0, 0, 0.1456], ["Ti", "6a", 0, 0, 0.3524], ["P", "18b", -0.0013, 0.2911, 0.2481], ["O", "18b", 0.0025, 0.1963, 0.1895], ["O", "18b", 0.0262, 0.1863, 0.9174], ["O", "18b", 0.1494, 0.4744, 0.9739], ["O", "18b", 0.1646, 0.4795, 0.248]], "relaxed_in": "r²SCAN+U (U = 2.5 eV on Fe and 1.4 eV on Ti)", "starting_structure": "a calculated one from the Materials Project"}, "values": {"filled_shells": {"Cd 4d": {"electrons_per_atom": 9.9, "centre_eV": -6.39, "lower_mark_eV": -7.2, "upper_mark_eV": -4.6}, "Fe 3d": {"electrons_per_atom": 5.6, "centre_eV": -5.59, "lower_mark_eV": -7.7, "upper_mark_eV": -1.7}, "Ti 3d": {"electrons_per_atom": 1.9, "centre_eV": -4.13, "lower_mark_eV": -7.4, "upper_mark_eV": -1.4}, "P 3p": {"electrons_per_atom": 1.0, "centre_eV": -5.22, "lower_mark_eV": -7.0, "upper_mark_eV": -2.5}, "O 2p": {"electrons_per_atom": 5.1, "centre_eV": -3.03, "lower_mark_eV": -6.9, "upper_mark_eV": -0.6}}, "shares_within_0.3_eV_of_the_valence_band_top_percent": {"O 2p": 94, "Fe 3d": 3, "Cd 4d": 1, "the rest": 1}, "shares_within_0.3_eV_of_the_conduction_band_bottom_percent": {"Fe 3d": 45, "Ti 3d": 41, "O 2p": 8, "P 3p": 2, "the rest": 3}, "shares_of_the_highest_filled_state_percent": {"O 2p": 99, "the rest": 1}, "shares_of_the_lowest_empty_state_percent": {"Fe 3d": 49, "Ti 3d": 40, "O 2p": 5, "P 3p": 1, "the rest": 4}}, "ground_state": {"method": "r²SCAN+U", "program": "our DFT code", "energy_above_hull_meV_per_atom": 0, "magnetic_order": "antiferromagnetic"}, "run_times": {"this_property": ["Our DFT code, r²SCAN+U single point with density of states (36 atoms, 4×4×4 k-mesh, 8×8×8 k-mesh for the density of states, spin-polarised): 6.3 min on 16 vCPUs (Intel Xeon)."]}}